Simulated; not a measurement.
{"formula": "TbFeSi", "space_group": "P4/nmm", "property": "Bader charges", "method": {"name": "r²SCAN, with Bader's analysis of the density", "program": "our DFT code", "known_error": "In our tests on ten compounds of lanthanides with 4f in the core, our DFT code's charge on the lanthanide was 0.03 to 0.08 e higher than VASP's, and no other element's differed by more."}, "notes": ["A Bader charge is not an oxidation state: in a salt it's usually smaller, and in an alloy it also counts how the atoms share the space.", "Our own script averages the atoms' charges, and gives any maximum of the density on a bond between two like atoms of a non-metal or metalloid to those atoms.", "Electrons between the atoms, as in an electride, count as an atom's unless the density has a maximum there.", "The remaining notes are on the crystal's structure and ground state.", "Tb is calculated as trivalent, with its 4f electrons held in the core, so their moment and levels are left out. Its PAW file is pslibrary's, regenerated with an added f projector that was set by agreement with VASP.", "r²SCAN puts the magnetic metals Cr, Fe and Co too low in energy beside many of their compounds, so one that has been made can seem unstable, most of all where that element is among its competing phases.", "r²SCAN can give a metal moments that are too large, or that the real one lacks, and can choose the wrong order."], "caution": "The crystal's structure or ground state is in some doubt; see the notes after the results.", "values": {"mean_charges_e": {"Tb": 1.38, "Fe": -0.17, "Si": -1.22}, "mean_basin_volumes_Å3": {"Tb": 18.7, "Fe": 13.4, "Si": 22.7}}, "structure": {"origin_choice": 2, "cell": {"a": 4.075, "c": 6.59}, "sites": [["Tb", "2c", 0.25, 0.25, 0.3231], ["Fe", "2a", 0.75, 0.25, 0], ["Si", "2c", 0.25, 0.25, 0.8042]], "relaxed_in": "r²SCAN", "starting_structure": "a calculated one from the Materials Project"}, "ground_state": {"method": "r²SCAN", "program": "our DFT code", "energy_above_hull_meV_per_atom": 53, "magnetic_order_without_4f_moments": "antiferromagnetic"}, "notes_on_the_results": {"notes": ["The remaining notes are on the crystal's structure and ground state.", "Learned potentials relaxed some other structures of this formula and put them higher, and DFT didn't calculate them, so one may still be lower.", "In its magnetic order, a distortion strains the crystal by up to 0.7%, which is averaged out in the structure that is given."]}, "run_times": {"this_property": ["Our DFT code, r²SCAN single point with Bader charges (12 atoms, 432 k-points, spin-polarised): 44 s on 16 vCPUs (Intel Xeon)."]}}